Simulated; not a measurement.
{"formula": "NpH3CPO5", "space_group": "P-1", "property": "electronic permittivity and Born charges", "method": {"name": "HSE06 perturbation theory, with the ions held, on the structure from r²SCAN+rVV10, in its magnetic order", "program": "dft", "known_error": "In our tests of HSE06 on 15 magnetic insulators, beside four in which it gave no value or didn't finish, the electronic permittivity was typically 6% from the measured one, and no crystal's mean error was much over 10%, except in two compounds of Eu, whose values were 20 and 51% too high, but no tested crystal was molecular or hydrogen-bonded or was made of layers or chains."}, "notes": ["The indices and the reflectance, at normal incidence, hold well below the gap and above the vibrations, and the polarisability is by Clausius and Mossotti's relation. A single permittivity is a mean over directions, and the single index and the reflectance follow from the mean electronic permittivity. The principal indices are listed lowest first, and the birefringence is their spread.", "Tensors have x along a and y in the plane of a and b, and a Born tensor is that of the atom at its site's listed position, with a row for each direction of the field. An element's sites are numbered in the structure's order.", "The structure's stability wasn't tested in HSE06.", "The values leave out spin–orbit coupling.", "The remaining notes are on the crystal's structure and ground state.", "A partly filled 5f shell has several states in r²SCAN, and a calculation can end in one that is up to 0.1 eV per atom above the lowest, with another gap and another ranking of the magnetic orders.", "The ground state's moments on neptunium are the spins alone, without the orbital moments that spin–orbit coupling brings. The real moments on neptunium, and their order, may be quite different, or they may vanish.", "r²SCAN puts the filled 5f levels of neptunium too high and the empty ones too low, so the real gap may be much wider than r²SCAN's, as it was by 1.5 to 2 eV in our tests of three dioxides.", "With spin–orbit coupling a gap in r²SCAN+rVV10 is usually too narrow, so it needn't be nearer the real one than the gap without.", "r²SCAN+rVV10 can choose the wrong magnetic order, or give one to a crystal that really has none."], "caution": "Some of these results are doubtful; see the notes after them.", "structure": {"cell": {"a": 6.244, "b": 6.67, "c": 7.059, "alpha": 90.68, "beta": 100.65, "gamma": 97.5}, "sites": [["Np", "2i", 0.0222, 0.3541, 0.253], ["H", "2i", 0.4081, 0.0831, 0.6895], ["H", "2i", 0.4194, 0.1219, 0.9415], ["H", "2i", 0.4529, 0.3334, 0.7942], ["C", "2i", 0.3677, 0.1806, 0.7993], ["P", "2i", 0.0806, 0.1905, 0.7594], ["O", "2i", 0.014, 0.3168, 0.5809], ["O", "2i", 0.026, 0.32, 0.923], ["O", "2i", 0.0511, 0.0197, 0.2592], ["O", "2i", 0.2642, 0.7013, 0.7983], ["O", "2i", 0.308, 0.4112, 0.3048]], "relaxed_in": "r²SCAN+rVV10", "starting_structure": "a measured one from the Crystallography Open Database"}, "values": {"electronic_permittivity": 2.66, "refractive_index": 1.63, "principal_refractive_indices": [1.583, 1.635, 1.671], "birefringence": 0.088, "reflectance_below_the_gap": 0.057, "electronic_polarisability_Å3_per_formula_unit": 12.2, "electronic_permittivity_tensor": [[2.51, -0.01, -0.01], [-0.01, 2.79, -0.01], [-0.01, -0.01, 2.67]], "born_charges_e": [{"site": "Np", "mean": 4.78, "tensor": [[4.45, 0.16, -0.06], [0, 4.8, -0.03], [-0.07, 0, 5.08]]}, {"site": "H1", "mean": 0.09, "tensor": [[0.09, 0.03, 0], [0.08, 0.11, -0.05], [0.09, -0.06, 0.07]]}, {"site": "H2", "mean": 0.11, "tensor": [[0.14, 0.02, 0.06], [0.05, 0.13, 0.07], [-0.03, 0.04, 0.05]]}, {"site": "H3", "mean": 0.15, "tensor": [[0.21, 0.08, -0.03], [-0.03, 0.13, -0.04], [0, -0.01, 0.13]]}, {"site": "C", "mean": -0.53, "tensor": [[-0.7, -0.02, -0.05], [-0.02, -0.52, 0.01], [-0.08, 0.03, -0.38]]}, {"site": "P", "mean": 3.57, "tensor": [[2.6, -0.39, -0.24], [0.13, 4.59, 0.03], [-0.11, -0.06, 3.51]]}, {"site": "O1", "mean": -2.06, "tensor": [[-0.84, 0.42, 0.14], [0.42, -2.1, 0.51], [0.13, 0.54, -3.25]]}, {"site": "O2", "mean": -2.04, "tensor": [[-1.07, 0.54, 0.75], [0.52, -2.03, -0.25], [0.72, -0.26, -3.03]]}, {"site": "O3", "mean": -1.95, "tensor": [[-0.93, -0.11, 0.04], [-0.37, -3.9, -0.11], [0.02, -0.07, -1.02]]}, {"site": "O4", "mean": -1.04, "tensor": [[-1.9, -0.32, -0.34], [-0.25, -0.62, -0.06], [-0.38, -0.09, -0.58]]}, {"site": "O5", "mean": -1.08, "tensor": [[-2.06, -0.42, -0.28], [-0.51, -0.61, -0.07], [-0.29, -0.06, -0.56]]}]}, "ground_state": {"method": "r²SCAN+rVV10", "program": "dft", "energy_above_hull_meV_per_atom": 210, "magnetic_order": "antiferromagnetic"}, "notes_on_the_results": {"notes": ["Light that passes straight through the layers has indices of 1.635 and 1.670, which differ by 0.036.", "Where the gap without exact exchange is narrow or closed, as it is here, HSE06's electronic permittivity can be far off."]}, "run_times": {"this_property": ["HSE06 single point (22 atoms, 36 k-points, spin-polarised): 8.9 min on 16 vCPUs (Intel Xeon).", "HSE06 DFPT permittivity and Born charges with their ground state (22 atoms, 36 k-points, spin-polarised): 27 min on 32 vCPUs (Intel Xeon).", "Together these used 17 vCPU-hours."]}}